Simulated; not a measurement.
{"formula": "Cs2MgSe2", "space_group": "Ibam", "property": "spin–orbit splittings at the band edges", "method": {"name": "r²SCAN with spin–orbit coupling", "program": "dft", "known_error": "In our tests on 11 semiconductors with no atom heavier than tellurium, r²SCAN's split-off energies were typically 5% under the measured ones (in Carrier and Wei, arXiv:cond-mat/0403409), while its gaps are usually too narrow, and its spin splittings have had only one test against measurement (Sakano et al., arXiv:1205.3005)."}, "notes": ["The bands, and so the gap, were made self-consistent with spin–orbit coupling, with no atom moved.", "The crystal has an inversion, which with time reversal keeps every level twofold, so no band's spins are split.", "Coordinates of k are in the reciprocal axes of the conventional cell.", "The remaining notes are on the crystal's structure and ground state.", "The gap in r²SCAN+rVV10 is typically 20 to 30% too narrow, by our tests."], "values": {"r²SCAN_gap_without_the_coupling_eV": 2.98, "r²SCAN_gap_with_the_coupling_eV": 2.98, "valence_top_at": "zone-boundary point k = (0, 1, 0)", "conduction_bottom_at": "Γ", "valence_spin_splitting_meV": 0, "valence_spin_splitting_coefficient_α_eV_Å": 0, "conduction_spin_splitting_meV": 0, "conduction_spin_splitting_coefficient_α_eV_Å": 0}, "structure": {"cell": {"a": 7.577, "b": 14.327, "c": 6.742}, "sites": [["Cs", "8j", 0.1575, 0.3505, 0], ["Mg", "4a", 0, 0, 0.25], ["Se", "8j", 0.1822, 0.0981, 0]], "relaxed_in": "r²SCAN+rVV10", "starting_structure": "a calculated one, made by putting other elements into a structure from the Materials Project or the Crystallography Open Database and relaxing it with the learned potential PET-OMat"}, "ground_state": {"method": "r²SCAN+rVV10", "program": "dft", "energy_above_hull_meV_per_atom": 0, "magnetic_order": "none"}, "notes_on_the_results": {"notes": ["Without the coupling, neither edge is a threefold level that lies clear of the other bands, so no split-off energy is given."]}, "run_times": {"this_property": ["r²SCAN single point, 2 runs (10 atoms): 10 s (32 k-points) and 30 s (120 k-points) on 4 vCPUs (Intel Xeon).", "r²SCAN single point with band energies (10 atoms, 32 k-points, bands at 60 k-points): 15 s on 16 vCPUs (Intel Xeon).", "r²SCAN single point with band energies (10 atoms, 32 k-points, bands at 16 k-points): 15 s on 4 vCPUs (Intel Xeon).", "r²SCAN+SOC single point with band energies (10 atoms, 32 k-points, with a search for the band edges over many further k-points): 16 s on 16 vCPUs (Intel Xeon).", "Together these used 12 vCPU-minutes."]}}